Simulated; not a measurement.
{"formula": "Ca2ZnPN", "space_group": "P2_1/m", "property": "band gap under pressure", "method": {"name": "r²SCAN, from cells of slightly less and more volume with the shape and atoms relaxed, at 0 K", "program": "dft", "known_error": "In our tests of r²SCAN on nine mostly stiff crystals without moments, the gap's dE/d ln V was on average 1.0 eV from the measured one and its dE/dP 7 meV per GPa, though a soft crystal's error per GPa can be many times that."}, "notes": ["The remaining notes are on the crystal's structure and ground state.", "The gap in r²SCAN is typically 20 to 30% too narrow, by our tests."], "caution": "Some of these results are doubtful; see the notes after them.", "values": {"gap_slope_with_pressure_meV_per_GPa": -14.2, "gap_slope_with_log_volume_eV": 0.96, "least_direct_gap_slope_with_log_volume_eV": 0.79, "hydrostatic_bulk_modulus_GPa": 67.7}, "structure": {"cell": {"a": 6.582, "b": 3.768, "c": 7.902, "beta": 107.37}, "sites": [["Ca", "2e", 0.1739, 0.25, 0.3755], ["Ca", "2e", 0.194, 0.25, 0.9657], ["Zn", "2e", 0.5264, 0.25, 0.7457], ["P", "2e", 0.6902, 0.25, 0.3029], ["N", "2e", 0.8301, 0.25, 0.8271]], "relaxed_in": "r²SCAN", "starting_structure": "a calculated one from the Alexandria database"}, "ground_state": {"method": "r²SCAN", "program": "dft", "energy_above_hull_meV_per_atom": 16, "band_gap_eV": 1.18, "magnetic_order": "none"}, "notes_on_the_results": {"notes": ["With 2% less and more volume (steps of 0.02 in ln V), and the shape and atoms relaxed, the pressure changes by +1.41 and −1.30 GPa, which is a bulk modulus of 67.7 GPa. Each 1% of volume changes a by 0.31%, b by 0.23% and c by 0.50%, and the angles too.", "The r²SCAN gap changes by −20 meV when squeezed and by +18 meV when stretched, so dE/d ln V is 0.96 eV and dE/dP is −14.2 meV per GPa.", "The least direct gap changes by −17 meV when squeezed and by +15 meV when stretched, so its dE/d ln V is 0.79 eV and its dE/dP is −11.6 meV per GPa.", "A slope of under 1 eV in the volume is within the method's error, so even its sign is unsure."]}, "run_times": {"this_property": ["r²SCAN relaxation in a fixed cell, 7 runs (10 atoms, 200 k-points): from 6 s (4 steps) to 15 s (3 steps) on 16 vCPUs, summing to 65 s.", "r²SCAN single point with band energies, 3 runs (10 atoms, 50 k-points): from 11 s (bands at 63 k-points) to 11 s (bands at 58 k-points) on 4 vCPUs (Intel Xeon), summing to 33 s.", "Together these used 20 vCPU-minutes."]}}